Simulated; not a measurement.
{"series": "Ions by the loss of Cl from SOₙCl2, in the gas", "what_changes": "the number of O ligands, n", "about": "These values are gathered from the members' own records, and the series may have further members that aren't given here. A pair of members is compared in the methods that have both. The methods disagree on it if two put it in opposite orders, each by more than any stated margin, and it's otherwise too close to tell if one is within that margin. Signs are counted likewise. A percentage is null where the mean size is within the margin. Agreement between methods doesn't show that they're right.", "quantities": [{"quantity": "the threshold at 0 K of dissociative attachment, with the electron on what is lost, in eV", "methods_and_checks": ["A threshold is the least energy that an electron has to bring for the parts at rest, with no barrier or resonance calculated, and a negative one means that the step gives out energy. Single points in PySCF, in a triple-zeta basis with diffuse functions (quadruple zeta for CCSD(T)), on ωB97X-D3(BJ) structures, with a shared spin–orbit shift and, unless the value is vertical, zero-point energy. A member may never have been made. Each ion has the lowest form that any start reached. Other isomers weren't searched for, and may lie lower. Thresholds of attachment aren't checked against measurements."], "members": [{"member": "e⁻ + SCl2 → SCl + Cl⁻", "ωB97M-V": -0.96, "PBE0-D3(BJ)": -0.92, "r²SCAN-D4": -0.98, "B2GP-PLYP-D3(BJ)": -1.04, "CCSD(T)": -1.01}, {"member": "e⁻ + SOCl2 → SOCl + Cl⁻", "ωB97M-V": -1.42, "PBE0-D3(BJ)": -1.33, "r²SCAN-D4": -1.32, "B2GP-PLYP-D3(BJ)": -1.42, "CCSD(T)": -1.39}, {"member": "e⁻ + SO2Cl2 → SO2Cl + Cl⁻", "ωB97M-V": -1.02, "PBE0-D3(BJ)": -0.97, "r²SCAN-D4": -1.08, "B2GP-PLYP-D3(BJ)": -1.07, "CCSD(T)": -0.99}], "agreement": {"margin": 0.05, "all methods": {"on_each_member's_sign": {"agree": 3, "disagree": 0}, "on_each_pair's_order": {"agree": 2, "disagree": 0, "too_close_to_tell": 1}}, "PBE0-D3(BJ) against ωB97M-V": {"on_each_member's_sign": {"agree": 3, "disagree": 0}, "on_each_pair's_order": {"agree": 2, "disagree": 0, "too_close_to_tell": 1}, "mean_difference": 0.06, "mean_absolute_difference_as_percent_of_the_mean_size": 5.3, "mean_absolute_difference_in_changes_between_members_as_percent_of_their_mean_size": 10.9}, "r²SCAN-D4 against ωB97M-V": {"on_each_member's_sign": {"agree": 3, "disagree": 0}, "on_each_pair's_order": {"agree": 3, "disagree": 0}, "mean_difference": 0.00667, "mean_absolute_difference_as_percent_of_the_mean_size": 5.3, "mean_absolute_difference_in_changes_between_members_as_percent_of_their_mean_size": 34.8}, "B2GP-PLYP-D3(BJ) against ωB97M-V": {"on_each_member's_sign": {"agree": 3, "disagree": 0}, "on_each_pair's_order": {"agree": 2, "disagree": 0, "too_close_to_tell": 1}, "mean_difference": -0.0433, "mean_absolute_difference_as_percent_of_the_mean_size": 3.8, "mean_absolute_difference_in_changes_between_members_as_percent_of_their_mean_size": 17.4}, "CCSD(T) against ωB97M-V": {"on_each_member's_sign": {"agree": 3, "disagree": 0}, "on_each_pair's_order": {"agree": 2, "disagree": 0, "too_close_to_tell": 1}, "mean_difference": 0.00333, "mean_absolute_difference_as_percent_of_the_mean_size": 3.2, "mean_absolute_difference_in_changes_between_members_as_percent_of_their_mean_size": 17.4}}}, {"quantity": "the threshold at 0 K of dissociative ionisation, in eV", "methods_and_checks": ["A threshold is the least energy that an electron has to bring for the parts at rest, with no barrier or resonance calculated, and a negative one means that the step gives out energy. Single points in PySCF, in a triple-zeta basis with diffuse functions (quadruple zeta for CCSD(T)), on ωB97X-D3(BJ) structures, with a shared spin–orbit shift and, unless the value is vertical, zero-point energy. A member may never have been made. Each ion has the lowest form that any start reached. Other isomers weren't searched for, and may lie lower. The check that follows covers only the members that are marked as within it. On 16 measured thresholds of dissociative ionisation (of halomethanes, three hydrides and three carbonyls), ωB97M-V is off by a mean of 0.25 eV (2.1%), which passes the limit of 3% that was set beforehand, as do its trends."], "members": [{"member": "e⁻ + SCl2 → SCl⁺ + Cl + 2 e⁻", "ωB97M-V": 12.21, "PBE0-D3(BJ)": 12.13, "r²SCAN-D4": 12.04, "B2GP-PLYP-D3(BJ)": 11.98, "CCSD(T)": 12.11}, {"member": "e⁻ + SOCl2 → SOCl⁺ + Cl + 2 e⁻", "ωB97M-V": 11.67, "PBE0-D3(BJ)": 11.85, "r²SCAN-D4": 11.85, "B2GP-PLYP-D3(BJ)": 11.6, "CCSD(T)": 11.59}, {"member": "e⁻ + SO2Cl2 → SO2Cl⁺ + Cl + 2 e⁻", "ωB97M-V": 12.47, "PBE0-D3(BJ)": 12.56, "r²SCAN-D4": 12.49, "B2GP-PLYP-D3(BJ)": 12.34, "CCSD(T)": 12.39}], "agreement": {"margin": 0.05, "all methods": {"on_each_member's_sign": {"agree": 3, "disagree": 0}, "on_each_pair's_order": {"agree": 3, "disagree": 0}}, "PBE0-D3(BJ) against ωB97M-V": {"on_each_member's_sign": {"agree": 3, "disagree": 0}, "on_each_pair's_order": {"agree": 3, "disagree": 0}, "mean_difference": 0.0633, "mean_absolute_difference_as_percent_of_the_mean_size": 1.0, "mean_absolute_difference_in_changes_between_members_as_percent_of_their_mean_size": 32.5}, "r²SCAN-D4 against ωB97M-V": {"on_each_member's_sign": {"agree": 3, "disagree": 0}, "on_each_pair's_order": {"agree": 3, "disagree": 0}, "mean_difference": 0.01, "mean_absolute_difference_as_percent_of_the_mean_size": 1.0, "mean_absolute_difference_in_changes_between_members_as_percent_of_their_mean_size": 43.8}, "B2GP-PLYP-D3(BJ) against ωB97M-V": {"on_each_member's_sign": {"agree": 3, "disagree": 0}, "on_each_pair's_order": {"agree": 3, "disagree": 0}, "mean_difference": -0.143, "mean_absolute_difference_as_percent_of_the_mean_size": 1.2, "mean_absolute_difference_in_changes_between_members_as_percent_of_their_mean_size": 20.0}, "CCSD(T) against ωB97M-V": {"on_each_member's_sign": {"agree": 3, "disagree": 0}, "on_each_pair's_order": {"agree": 3, "disagree": 0}, "mean_difference": -0.0867, "mean_absolute_difference_as_percent_of_the_mean_size": 0.7, "mean_absolute_difference_in_changes_between_members_as_percent_of_their_mean_size": 2.5}}}, {"quantity": "the threshold at 0 K of dissociative attachment, with the electron on what remains, in eV", "methods_and_checks": ["A threshold is the least energy that an electron has to bring for the parts at rest, with no barrier or resonance calculated, and a negative one means that the step gives out energy. Single points in PySCF, in a triple-zeta basis with diffuse functions (quadruple zeta for CCSD(T)), on ωB97X-D3(BJ) structures, with a shared spin–orbit shift and, unless the value is vertical, zero-point energy. A member may never have been made. Each ion has the lowest form that any start reached. Other isomers weren't searched for, and may lie lower. Thresholds of attachment aren't checked against measurements."], "members": [{"member": "e⁻ + SCl2 → SCl⁻ + Cl", "ωB97M-V": 0.15, "PBE0-D3(BJ)": 0.25, "r²SCAN-D4": 0.25, "B2GP-PLYP-D3(BJ)": 0.05, "CCSD(T)": 0.03}, {"member": "e⁻ + SOCl2 → SOCl⁻ + Cl", "note": "The singlet of SOCl⁻ lies too close to its triplet to be sure of its spin.", "ωB97M-V": 0.36, "PBE0-D3(BJ)": 0.45, "r²SCAN-D4": 0.45, "B2GP-PLYP-D3(BJ)": 0.19, "CCSD(T)": 0.28}, {"member": "e⁻ + SO2Cl2 → SO2Cl⁻ + Cl", "ωB97M-V": -1.61, "PBE0-D3(BJ)": -1.42, "r²SCAN-D4": -1.44, "B2GP-PLYP-D3(BJ)": -1.7, "CCSD(T)": -1.63}], "agreement": {"margin": 0.05, "all methods": {"on_each_member's_sign": {"agree": 2, "disagree": 0, "too_close_to_tell": 1}, "on_each_pair's_order": {"agree": 3, "disagree": 0}}, "PBE0-D3(BJ) against ωB97M-V": {"on_each_member's_sign": {"agree": 3, "disagree": 0}, "on_each_pair's_order": {"agree": 3, "disagree": 0}, "mean_difference": 0.127, "mean_absolute_difference_as_percent_of_the_mean_size": 17.9, "mean_absolute_difference_in_changes_between_members_as_percent_of_their_mean_size": 5.1}, "r²SCAN-D4 against ωB97M-V": {"on_each_member's_sign": {"agree": 3, "disagree": 0}, "on_each_pair's_order": {"agree": 3, "disagree": 0}, "mean_difference": 0.12, "mean_absolute_difference_as_percent_of_the_mean_size": 17.0, "mean_absolute_difference_in_changes_between_members_as_percent_of_their_mean_size": 4.1}, "B2GP-PLYP-D3(BJ) against ωB97M-V": {"on_each_member's_sign": {"agree": 2, "disagree": 0, "too_close_to_tell": 1}, "on_each_pair's_order": {"agree": 3, "disagree": 0}, "mean_difference": -0.12, "mean_absolute_difference_as_percent_of_the_mean_size": 17.0, "mean_absolute_difference_in_changes_between_members_as_percent_of_their_mean_size": 4.1}, "CCSD(T) against ωB97M-V": {"on_each_member's_sign": {"agree": 2, "disagree": 0, "too_close_to_tell": 1}, "on_each_pair's_order": {"agree": 3, "disagree": 0}, "mean_difference": -0.0733, "mean_absolute_difference_as_percent_of_the_mean_size": 10.4, "mean_absolute_difference_in_changes_between_members_as_percent_of_their_mean_size": 5.1}}}]}